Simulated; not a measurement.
{"title": "Diffusion of Sb through RuAl, by Ru vacancies", "series": ["Guests in RuAl, on the Ru site", "Sb in intermetallic compounds, on a host atom's site"], "method": "Plane-wave PAW DFT in our DFT code, in a neutral periodic cell of the ideal crystal, of fixed size, at 0 K, with no zero-point energy or spin–orbit coupling. The learned potential PET-MAD-S 1.6 proposed starting structures, and gives none of the values. r²SCAN relaxed them with quicker settings: a 2×2×2 k-mesh, a smearing of 0.2 eV, coarser grids, larger cores for a host's late metals, and plane waves that fade out around 390 eV. r²SCAN's energies are single points at those structures, on a 5×5×5 mesh (interpolated from a coarser one) with that cutoff at 450 eV and a search for lower electronic and magnetic states, and are extrapolated from a smearing of 0.1 eV to none. PBEsol, RPBE and optB86b-vdW gave single points on the coarse mesh, with spin only where r²SCAN has moments and with those structures stretched to each one's own lattice, and take r²SCAN's correction for the mesh.", "search": "The potential found 11 forms and tried 69 paths between them. r²SCAN then made 13 relaxations, screened the saddles that could matter by single points, and made 11 climbing-image elastic bands, from bent starts. No saddle's vibrations were calculated. The search allows one vacancy, within 5.4 Å of the guest, and at most one host atom on a wrong site, so it leaves out clusters of vacancies. This is diffusion through the perfect lattice, while in a real film grain boundaries are often much faster.", "definitions": "The migration barrier is the highest saddle of the lowest path found on which the guest can travel without end, over the defect's lowest form. The pair has to travel as a whole, so the vacancy must also get round the guest, or leave it and come back. A binding energy is positive where the two attract. The activation energies are the highest saddle over the lone guest on its site, with and without the cost of making the vacancy, and hold at low temperature while few guests are paired. But where a vacancy costs less than the binding energy, most guests on these sites are paired in equilibrium, so the one with equilibrium vacancies counts from the pair, and equals the migration barrier. Clusters aren't allowed for. A guest that prefers another sort of site has to pay that difference too. A removed host atom goes to a reservoir at either of two limits. Each is where the host meets that pure element (hexagonal close-packed Ru; face-centred cubic Al) or, if that comes first, where the other element's vacancies cost nothing. Each method has its own limits, which are named as in r²SCAN. These are outer bounds, which ignore antisites, the host's other compounds and any that the guest would form. A relaxation volume is by how much the defect would swell a free crystal, and directions are on the conventional cell's three axes.", "known_errors": "Against measurements, the main method's activation energies with equilibrium vacancies, taken at a pure element's chemical potential or midway between the two and not at these records' narrower limits, were 51% off on average (2.25 eV, and at worst 101% too high, for Mo in MoSi₂) for 10 cases in TiC, ZrC, NbC, NiAl, MoSi₂, TiSi₂, CoSi₂ and TiN, and 9 were too high. That misses our mark for the values. The other functionals erred alike. The cell's size and the search's limits explain a part. The rest, which wasn't tested, is probably that real samples are off stoichiometry, and diffuse by clusters of defects or along boundaries. So diffusion in a real film may be many decades faster. The barrier wasn't checked apart from the other terms. In tests, a final mesh 1.6 times as dense moved 9 barriers by 0.01 eV on average (0.4% of their size, and 0.03 eV at most), and 21 vacancies' formation energies by 0.03 eV on average (1.4% of their size, and 0.13 eV at most). Cells of twice the size moved 14 barriers by 0.09 eV on average (3.0% of their size, and 0.39 eV at most), and 12 vacancies' formation energies by 0.07 eV on average (2.3% of their size, and 0.29 eV at most). VASP in our DFT code's place moved 7 barriers by 0.01 eV on average (0.3% of their size, and 0.02 eV at most), and 4 vacancies' formation energies by 0.01 eV on average (0.3% of their size, and 0.02 eV at most). The search can miss a lower path or form. Of 53 routes that a test searched again, twice as hard and with other potentials, 4 ended with a saddle or a resting form over 0.1 eV lower, and 2 with one that much higher, by up to 23% of the barrier. Binding energies are less sure in proportion. The denser mesh moved 7 of them by 0.03 eV on average (9% of their size, and 0.06 eV at most), and the larger cells moved 10 by 0.04 eV (10%, and 0.14 eV at most).", "doubts": ["Some of these results are doubtful; see the notes after them."], "host": {"name": "RuAl", "structure": "CsCl type", "space_group": "Pm-3m (221)", "r²SCAN lattice constants, Å": [2.983, 2.983, 2.983], "r²SCAN bulk modulus, GPa": 220, "supercell": "108 sites, at least 12.66 Å from their images", "formation energy, eV per atom": {"r²SCAN": -0.71, "PBEsol": -0.63, "RPBE": -0.63, "optB86b-vdW": -0.63}, "r²SCAN mean Bader charges, e": {"Ru": -2.12, "Al": 2.12}, "r²SCAN chemical potentials, in eV from the pure elements'": {"Ru-rich": {"Ru": 0.0, "Al": -1.42}, "Al-rich": {"Ru": -1.42, "Al": 0.0}}}, "values": {"migration barrier, eV": {"r²SCAN": 2.82, "PBEsol": 2.91, "RPBE": 2.63, "optB86b-vdW": 2.76}, "vacancy's formation energy, eV": {"against pure Ru": {"r²SCAN": 1.78, "PBEsol": 1.76, "RPBE": 1.62, "optB86b-vdW": 1.69}, "Ru-rich": {"r²SCAN": 1.78, "PBEsol": 1.76, "RPBE": 1.62, "optB86b-vdW": 1.69}, "Al-rich": {"r²SCAN": 0.35, "PBEsol": 0.51, "RPBE": 0.35, "optB86b-vdW": 0.44}}, "activation energy with equilibrium vacancies, eV": {"Ru-rich": {"PBEsol": 4.05, "RPBE": 3.67, "optB86b-vdW": 3.91}, "Al-rich": {"r²SCAN": 2.82, "PBEsol": 2.91, "RPBE": 2.63, "optB86b-vdW": 2.76}}, "r²SCAN binding energy of a pair 5.17 Å apart, partly with the quicker settings, eV": 0.27, "the path's highest hop that moves the guest": {"in which": "an atom of Al moves 2.62 Å and the guest moves 2.43 Å", "its top over the lowest pair, eV": {"r²SCAN": 1.97, "PBEsol": 1.87, "RPBE": 1.74, "optB86b-vdW": 1.74}}, "directions": "That barrier is for travel in all three dimensions."}, "rates": {"about": "Each is log₁₀ of a rate in s⁻¹, as ν exp(−E/kT) with that functional's energy. ν is 3.5 THz, the frequency in a sine-shaped well of the limiting hop's r²SCAN height, length and mass. That leaves out the entropy and the number of equivalent hops, which can add two or more decades, and an error of 0.1 eV is 0.75 decades at 400 °C.", "one pair's passages over the highest saddle": {"100 °C": {"r²SCAN": -25.5, "PBEsol": -26.7, "RPBE": -23.0, "optB86b-vdW": -24.7}, "400 °C": {"r²SCAN": -8.6, "PBEsol": -9.2, "RPBE": -7.2, "optB86b-vdW": -8.1}, "800 °C": {"r²SCAN": -0.7, "PBEsol": -1.1, "RPBE": 0.2, "optB86b-vdW": -0.4}}}, "the lowest form, in r²SCAN": {"form": "The guest is on a site of Al, 0.09 Å from its centre. Empty or shared site: Ru (2.5 Å from the guest). An atom of Al (2.8 Å from the guest) stands on a site of Ru.", "guest's nearest atoms' distances, Å": {"Ru": [2.56, 2.56, 2.58, 2.59, 2.59, 2.64], "Al": [2.85, 2.99, 3.04, 3.04, 3.1, 3.1, 3.21]}, "guest's Bader charge, e": 0.11, "guest's Bader volume, Å³": 18.7, "guest's moment, μB": 0.0, "relaxation volume, Å³": 8.4, "atoms around the guest (x y z from it, Å)": "Ru -1.50 1.49 -1.43; Ru 1.50 -1.50 -1.43; Ru 1.52 1.52 -1.43; Ru 1.39 -1.50 1.59; Ru -1.50 1.39 1.59; Ru 1.50 1.49 1.58; Al -1.56 -1.56 1.81; Al 0.04 0.04 -2.99; Al 0.01 3.04 0.09; Al 3.04 0.01 0.09; Al -3.09 0.10 0.03; Al 0.10 -3.09 0.03; Al 0.10 0.10 3.20"}, "the highest saddle, in r²SCAN": {"on a hop in which": "an atom of Ru moves 3.01 Å", "that atom's nearest atoms' distances, Å": {"Al": [2.34, 2.35, 2.38, 2.38]}, "guest's nearest atoms' distances, Å": {"Ru": [2.56, 2.57, 2.58, 2.58, 2.59, 2.61, 2.62], "Al": [2.84, 2.94, 3.0, 3.01, 3.03, 3.11, 3.16]}, "guest's Bader charge, e": 0.26, "guest's Bader volume, Å³": 15.9, "guest's moment, μB": 0.0, "relaxation volume, Å³": 11.3, "atoms around the guest (x y z from it, Å)": "Ru 1.47 1.46 -1.50; Ru 1.46 1.47 1.53; Ru 1.35 -1.58 1.53; Ru 1.44 -1.55 -1.48; Ru -1.58 1.42 -1.48; Ru -1.60 -1.52 -1.39; Ru -1.51 1.47 1.57; Al -1.57 -1.72 1.63; Al -2.93 0.04 0.18; Al 3.00 -0.05 0.03; Al -0.04 3.01 -0.01; Al -0.03 -0.05 -3.03; Al 0.01 0.02 3.11; Al 0.03 -3.16 -0.08"}, "path": {"about": "Energies here are r²SCAN's with the quicker settings, over form A, which is the lowest with the final ones. These hops can be repeated without end, and each round advances the guest by 2.11 Å along [1 -1 0] on average.", "forms": {"A": {"energy, eV": 0.0, "form": "The guest is on a site of Al, 0.09 Å from its centre. Empty or shared site: Ru (2.5 Å from the guest). An atom of Al (2.8 Å from the guest) stands on a site of Ru."}, "B": {"energy, eV": 0.4, "form": "The guest is on a site of Al, 0.08 Å from its centre. Empty or shared site: Ru (5.0 Å from the guest). An atom of Al (2.8 Å from the guest) stands on a site of Ru."}, "C": {"energy, eV": 0.33, "form": "The guest is on a site of Al, 0.08 Å from its centre. Empty or shared site: Ru (5.0 Å from the guest). An atom of Al (2.8 Å from the guest) stands on a site of Ru."}, "D": {"energy, eV": 0.12, "form": "The guest is on a site of Al, 0.17 Å from its centre. Empty or shared site: Ru (2.4 Å from the guest). An atom of Al (2.8 Å from the guest) stands on a site of Ru."}, "E": {"energy, eV": 0.58, "form": "The guest is on a site of Ru, 0.0 Å from its centre. Empty site: Ru (4.2 Å from the guest)."}}, "hops": [{"from": "A", "to": "B", "in which": "an atom of Ru moves 2.92 Å", "top, eV": 2.35}, {"from": "B", "to": "C", "in which": "an atom of Ru moves 3.01 Å", "top, eV": 2.69}, {"from": "C", "to": "D", "in which": "an atom of Ru moves 2.99 Å", "top, eV": 2.36}, {"from": "D", "to": "E", "in which": "an atom of Al moves 2.62 Å and the guest moves 2.43 Å", "top, eV": 1.92}, {"from": "E", "to": "D", "in which": "an atom of Al moves 2.62 Å and the guest moves 2.43 Å", "top, eV": 1.92}, {"from": "D", "to": "D", "in which": "an atom of Al moves 2.63 Å and an atom of Al moves 2.63 Å", "top, eV": 2.34}, {"from": "D", "to": "C", "in which": "an atom of Ru moves 2.99 Å", "top, eV": 2.36}, {"from": "C", "to": "B", "in which": "an atom of Ru moves 3.01 Å", "top, eV": 2.69}, {"from": "B", "to": "A", "in which": "an atom of Ru moves 2.92 Å", "top, eV": 2.35}]}, "notes_on_the_results": {"doubts": ["In r²SCAN the guest and a vacancy on the Ru sites still attract by 0.27 eV when 5.17 Å apart. If that comes from the cell's size, that site's solution, binding and activation energies are off by up to as much.", "A host atom's hop limits the path, and atoms can take wrong sites well under its top. Cycles with two host atoms on wrong sites weren't tried, so the barrier is an upper bound.", "The host's atoms are arranged otherwise in the lowest pair than round the lone vacancy. The other methods take r²SCAN's choice for each, which may itself make their binding energies differ."]}, "run_times": ["r²SCAN relaxation of the perfect supercell, in our DFT code (108 atoms): 33 s on 16 vCPUs (AMD EPYC).", "r²SCAN single points at the full cutoff, on the fine mesh with a search for lower electronic states, and on the coarse mesh, in our DFT code, 2 runs (107 to 108 atoms): 848 to 963 s each on 16 vCPUs (AMD EPYC).", "single points in PBEsol, RPBE, optB86b-vdW, in our DFT code, 2 runs (107 to 108 atoms): 70 to 76 s each on 8 vCPUs (AMD EPYC).", "relaxations of a reference crystal or molecule in each functional, in our DFT code, 8 runs (1 to 6 atoms): 5 to 57 s each on 8 vCPUs (AMD EPYC).", "a search for forms and paths with the learned potential PET-MAD-S 1.6, which only proposes structures (107 atoms): 898 s on 8 vCPUs (AMD EPYC).", "a stretch of the search for the lowest path, which is many r²SCAN relaxations and elastic bands, in our DFT code (107 atoms): 190 s on one H100.", "r²SCAN single points at the full cutoff, on the fine mesh with a search for lower electronic states, and on the coarse mesh, in our DFT code, 6 runs (107 to 108 atoms): 43 to 52 s each on one H100.", "single points in PBEsol, RPBE, optB86b-vdW, in our DFT code, 2 runs (107 to 108 atoms): 11 to 46 s each on one H100.", "a search for single sites' forms with the learned potential PET-MAD-S 1.6, which only proposes structures, 2 runs (107 to 108 atoms): 93 to 161 s each on 4 vCPUs (AMD EPYC).", "r²SCAN relaxations of one site, in our DFT code, 2 runs (107 to 108 atoms): 51 to 70 s each on 8 vCPUs (AMD EPYC)."]}